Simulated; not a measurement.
{"formula": "NaCu2NbS4", "space_group": "Ama2", "property": "band gap", "method": {"name": "HSE06, without phonons or spin–orbit coupling, but for the values that name the coupling", "program": "dft", "known_error": "In our tests on nine compounds of Cu with an early transition metal, HSE06 was usually too wide, by 0.3 eV on average, and in two such oxides of Ag it was within 0.25."}, "notes": ["HSE06's band edges were sought on its k-mesh, at points where the ground state's bands lie at or near their edges, and where its own levels pointed to a narrower gap. So a place that symmetry doesn't fix is usually taken from those bands, and is only rough.", "Coordinates of k are in the reciprocal axes of the conventional cell."], "caution": "The crystal's structure or ground state is in some doubt; see the notes after the results.", "values": {"band_gap_eV": 2.7, "gap_type": "indirect, but nearly direct", "valence_top_at": "zone-boundary point k = (0, 1, 0)", "conduction_bottom_at": "near k = (0, 0, 0.49)", "least_direct_gap_eV": 2.72, "least_direct_gap_at": "zone-boundary point k = (0, 0.5, 0.5)", "band_gap_with_spin_orbit_eV": 2.69}, "structure": {"cell": {"a": 7.528, "b": 18.346, "c": 5.541}, "sites": [["Na", "4b", 0.25, 0.1707, 0], ["Cu", "4a", 0, 0, 0.0819], ["Cu", "4b", 0.25, 0.3971, 0.0678], ["Nb", "4b", 0.25, 0.3895, 0.5658], ["S", "4b", 0.25, 0.2934, 0.3071], ["S", "4b", 0.25, 0.4958, 0.3329], ["S", "8c", 0.0046, 0.3961, 0.8148]], "relaxed_in": "r²SCAN", "starting_structure": "a measured one from the Crystallography Open Database"}, "ground_state": {"method": "r²SCAN", "program": "dft", "energy_above_hull_meV_per_atom": 24, "band_gap_eV": 1.92, "magnetic_order": "none"}, "notes_on_the_results": {"notes": ["The gap with spin–orbit coupling is HSE06's, less the 0.01 eV that the coupling takes from the gap in r²SCAN on this structure.", "The remaining notes are on the crystal's structure and ground state.", "The crystal's relaxation moved far from the starting structure."]}, "run_times": {"this_property": ["HSE06 single point with band energies (16 atoms, 36 k-points, bands at 6 k-points): 55 s on 16 vCPUs (AMD EPYC).", "r²SCAN+SOC single point with band energies (16 atoms, 24 k-points, with a search for the band edges over many further k-points): 98 s on 16 vCPUs (AMD EPYC).", "Together these used 41 vCPU-minutes.", "Of these, the runs added for a study of the band edges with spin–orbit coupling (methods run: r²SCAN+SOC) used 26 vCPU-minutes.", "A calculation may also rest on runs that weren't added for it."]}}